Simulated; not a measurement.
{"material": "LaAl₀.₅Sc₀.₅O₃/SrZr₀.₅Sn₀.₅O₃ on GdScO₃(001)", "family": "junctions of perovskite oxides", "design": {"substrate": "GdScO3", "face": "001", "first": "LaAl0.5Sc0.5O3", "second": "SrZr0.5Sn0.5O3"}, "junction": "LaAl₀.₅Sc₀.₅O₃/SrZr₀.₅Sn₀.₅O₃ on GdScO₃(001)", "structure": "perovskite", "substrate": "GdScO₃", "face": "(001)", "method": {"program": "dft", "version": "0.2.0 for most permittivities and relaxations of superlattices", "settings": "PAW at 520 eV. Each layer is relaxed in r²SCAN as a strained bulk crystal. Its band edges are those of a dielectric-dependent hybrid, which is PBE0 with its share of exact exchange set once to the inverse of the layer's electronic permittivity in r²SCAN. r²SCAN adds the shifts from a finer k-mesh and from spin–orbit coupling. The potentials at the atoms of an r²SCAN superlattice line up the two layers, whose middles are held while the interfaces relax, and the barriers are the mean of its two interfaces'."}, "check_against_measurements": {"summary": "The barrier for holes was compared with five measured junctions (Schafranek et al., 2011; Treske et al., 2015; Baniecki et al., 2017; Kim et al., 2019; Hoffmann et al., 2026), which are too few for a verdict. Two of the five are photoemission values that their authors think 0.3 and 0.4 eV too small, and two more junctions were left out since laboratories disagree. Its mean error was 0.58 eV in a value, more than the measured values' mean size of 0.34 eV, and 0.43 eV in a change between two junctions, which beats predicting no change (0.73 eV) only through one of the five. Two barriers calculated as 1.1 eV were measured as 0.16 and 0.30 eV, and one calculated as −0.54 eV as 0.15 eV. HSE06, which hadn't been chosen beforehand, did better on the same five, with 0.37 eV in a value and 0.16 eV in a change. The barrier for electrons did worse than predicting no change, with a mean error of 1.2 eV on six junctions, whose values were derived from valence offsets and gaps, or from tunnelling fits that their authors call underestimates (Kim et al., 2017 and 2019; Cho et al., 2021). Alloys and the gaps are unchecked.", "properties": {"barrier for holes": {"bar": "missed, with too few cases, an error in a change of 0.43 eV, against a bar of 0.35 and 0.73 for predicting no change, and an error in a value of 0.58 eV, against a bar of 0.17", "least_change_taken_as_resolved": "0.75 eV"}}, "failed": {"barrier for electrons": "an error in a change of 0.83 eV, against a bar of 0.13 and 0.27 for predicting no change"}}, "warnings": "An alloy is one small ordered cell, the interfaces are undoped, and the atoms don't vibrate. Whether a layer could be grown, or would relax its strain, separate or take another structure, is untested. Each bulk layer keeps a centre of inversion, so a ferroelectric is calculated unpolarised. The superlattice's free planes can polarise. In five junctions with a titanate, barring their moves in the plane changed the r²SCAN line-up by up to 0.05 eV. Relaxed in the DFT code's r²SCAN, eleven alloys' lattice constants lay from 0.1% below to 0.8% above the interpolated ones, so an alloy's strains can be out by that much. Two B cations in equal amounts are in rock-salt order, whose gap may be far from a random alloy's. The layers share an AO plane at one interface and a BO₂ plane at the other, and the barriers are the mean of the two. Those planes leave no charge even where the cations' valences differ, so any electron gas is left out.", "definitions": "The barrier for electrons is the second layer's conduction edge less the first's, and that for holes is the first's valence edge less the second's. Of the four methods, the last is the result, and the only one that the check against measurements speaks of. The substrate only sets the lattice in the plane. Strain is positive under tension, against a lattice that in an alloy is interpolated linearly between calculated ones.", "barriers_from_the_first_layer_into_the_second_eV": {"r²SCAN": {"electrons": -0.166, "holes": 0.447}, "HSE06": {"electrons": -0.185, "holes": 0.483}, "dielectric-dependent hybrid": {"electrons": -0.084, "holes": 0.67}, "that hybrid with spin–orbit coupling": {"electrons": -0.089, "holes": 0.674}}, "calculated_alignment": "between straddling and staggered, as one barrier is under 0.1 eV", "layers": [{"material": "LaAl₀.₅Sc₀.₅O₃", "is_an_ordered_model_of_an_alloy": true, "strains_along_the_cell_vectors_in_the_plane_percent": [0.96, 0.96], "principal_strains_in_the_plane_percent": [0.96, 0.96], "strain_along_the_growth_percent": -0.67, "mean_bonds_A": {"Al–O": 1.928, "Sc–O": 2.089}, "mean_B_O_B_angles_degrees": {"in the plane": 158.4, "across the plane": 155.1}, "electronic_permittivity_r2scan": 4.54, "share_of_exact_exchange": 0.22, "orbitals_of_the_edges_r2scan": {"valence": {"O 2p": 0.953, "La 5p": 0.021, "La 5d": 0.02}, "conduction": {"O 2p": 0.03, "Sc 3d": 0.366, "La 5d": 0.069, "La 4f": 0.532}}, "gap_eV": {"r²SCAN": 4.768, "HSE06": 5.813, "dielectric-dependent hybrid": 6.29, "that hybrid with spin–orbit coupling": 6.295}, "structure_before_relaxing_A": {"symbols": ["O", "O", "O", "O", "O", "O", "O", "O", "O", "O", "O", "O", "Al", "Sc", "Sc", "Al", "La", "La", "La", "La"], "cell": [[5.601, 0.0, 0.0], [0.0, 5.601, 0.0], [0.0, 0.0, 7.801369]], "positions": [[1.260225, 1.540275, -0.195036], [4.060725, 1.260225, 0.195036], [1.540275, 4.340775, -0.195036], [4.340775, 4.060725, 0.195036], [0.280048, 0.0, 1.950342], [2.520452, 2.8005, 1.950342], [1.260225, 1.540275, 4.09572], [4.060725, 1.260225, 3.705649], [1.540275, 4.340775, 4.09572], [4.340775, 4.060725, 3.705649], [-0.280048, 0.0, 5.851027], [3.080548, 2.8005, 5.851027], [0.0, 0.0, 0.0], [2.8005, 2.8005, 0.0], [0.0, 0.0, 3.900685], [2.8005, 2.8005, 3.900685], [2.8005, 0.0, 1.950342], [0.0, 2.8005, 1.950342], [2.8005, 0.0, 5.851027], [0.0, 2.8005, 5.851027]]}, "structure_after_relaxing_A": {"symbols": ["O", "O", "O", "O", "O", "O", "O", "O", "O", "O", "O", "O", "Al", "Sc", "Sc", "Al", "La", "La", "La", "La"], "cell": [[5.601, 0.0, 0.0], [0.0, 5.601, 0.0], [0.024069, 0.0, 7.793633]], "positions": [[1.213247, 1.50235, 7.479831], [4.116672, 1.196721, 0.308491], [1.508398, 4.404279, 7.485142], [4.411823, 4.09865, 0.313802], [0.427779, 0.075113, 1.862198], [2.384756, 2.875613, 2.034618], [1.328207, 1.603779, 4.205307], [4.001712, 1.29815, 3.583015], [1.623357, 4.30285, 4.210618], [4.296863, 3.997221, 3.588326], [5.197291, -0.075113, 5.931435], [3.240313, 2.725387, 5.759015], [0.0, 0.0, -0.0], [2.8005, 2.8005, 0.0], [0.012035, 0.0, 3.896816], [2.812535, 2.8005, 3.896816], [2.839315, -0.137529, 1.953857], [-0.026781, 2.662971, 1.942959], [2.785754, 0.137529, 5.839776], [0.05085, 2.938029, 5.850674]]}}, {"material": "SrZr₀.₅Sn₀.₅O₃", "is_an_ordered_model_of_an_alloy": true, "strains_along_the_cell_vectors_in_the_plane_percent": [-2.9, -2.9], "principal_strains_in_the_plane_percent": [-2.9, -2.9], "strain_along_the_growth_percent": 2.89, "mean_bonds_A": {"Zr–O": 2.07, "Sn–O": 2.042}, "mean_B_O_B_angles_degrees": {"in the plane": 153.3, "across the plane": 179.9}, "electronic_permittivity_r2scan": 4.0, "share_of_exact_exchange": 0.25, "orbitals_of_the_edges_r2scan": {"valence": {"O 2p": 0.996}, "conduction": {"O 2s": 0.117, "O 2p": 0.093, "Zr 5s": 0.015, "Zr 4d": 0.462, "Sn 5s": 0.311}}, "gap_eV": {"r²SCAN": 5.05, "HSE06": 6.111, "dielectric-dependent hybrid": 6.877, "that hybrid with spin–orbit coupling": 6.879}, "structure_before_relaxing_A": {"symbols": ["O", "O", "O", "O", "O", "O", "O", "O", "O", "O", "O", "O", "Zr", "Sn", "Sn", "Zr", "Sr", "Sr", "Sr", "Sr"], "cell": [[5.601, 0.0, 0.0], [0.0, 5.601, 0.0], [0.0, 0.0, 8.302068]], "positions": [[1.260225, 1.540275, -0.207556], [4.060725, 1.260225, 0.207556], [1.540275, 4.340775, -0.207556], [4.340775, 4.060725, 0.207556], [0.280044, 0.0, 2.075517], [2.520456, 2.8005, 2.075517], [1.540275, 1.260225, 4.35859], [4.340775, 1.540275, 3.943477], [1.260225, 4.060725, 4.35859], [4.060725, 4.340775, 3.943477], [-0.280044, 0.0, 6.226551], [3.080544, 2.8005, 6.226551], [0.0, 0.0, 0.0], [2.8005, 2.8005, 0.0], [0.0, 0.0, 4.151034], [2.8005, 2.8005, 4.151034], [2.8005, 0.0, 2.075517], [0.0, 2.8005, 2.075517], [2.8005, 0.0, 6.226551], [0.0, 2.8005, 6.226551]]}, "structure_after_relaxing_A": {"symbols": ["O", "O", "O", "O", "O", "O", "O", "O", "O", "O", "O", "O", "Zr", "Sn", "Sn", "Zr", "Sr", "Sr", "Sr", "Sr"], "cell": [[5.601, 0.0, 0.0], [0.0, 5.601, 0.0], [0.000114, -7.2e-05, 8.392713]], "positions": [[1.07932, 1.744849, 8.392209], [3.856128, 1.079178, -0.000769], [1.744986, 4.521751, 8.393482], [4.521795, 3.85608, 0.000504], [-0.000132, 0.000957, 2.107393], [2.800689, 2.799507, 2.088964], [1.721352, 1.055544, 4.19686], [4.545429, 1.721287, 4.197125], [1.055685, 3.879642, 4.195587], [3.879762, 4.545384, 4.195852], [5.601246, -0.001029, 6.28532], [2.800425, 2.801421, 6.303749], [0.0, -0.0, 0.0], [2.8005, 2.8005, -0.0], [5.7e-05, -3.6e-05, 4.196356], [2.800557, 2.800464, 4.196356], [2.800588, 0.000162, 2.098176], [-3.1e-05, 2.800302, 2.09818], [2.800526, -0.000234, 6.294536], [0.000145, 2.800626, 6.294533]]}}], "superlattice": {"thicknesses_A": {"LaAl₀.₅Sc₀.₅O₃": 21.4, "SrZr₀.₅Sn₀.₅O₃": 27.3}, "atoms_held": [1, 3, 6, 8, 11, 14, 17, 20, 23, 26, 29, 31, 34, 36, 39, 42, 45, 48, 51, 53, 56, 59, 63, 66, 70, 73, 76, 79, 82, 85, 89, 92, 95, 98, 102, 105, 108, 111, 115, 118], "structure_before_relaxing_A": {"symbols": ["O", "O", "O", "O", "O", "O", "O", "O", "O", "O", "O", "O", "O", "O", "O", "O", "O", "O", "O", "O", "O", "O", "O", "O", "O", "O", "O", "O", "O", "O", "O", "O", "O", "Al", "Al", "Al", "Sc", "Sc", "Sc", "Sc", "Sc", "Al", "Al", "Al", "La", "La", "La", "La", "La", "La", "La", "La", "La", "La", "La", "O", "O", "O", "O", "O", "O", "O", "O", "O", "O", "O", "O", "O", "O", "O", "O", "O", "O", "O", "O", "O", "O", "O", "O", "O", "O", "O", "O", "O", "O", "O", "O", "O", "O", "O", "O", "O", "O", "O", "Zr", "Zr", "Zr", "Sn", "Sn", "Sn", "Sn", "Sn", "Sn", "Sn", "Zr", "Zr", "Zr", "Sr", "Sr", "Sr", "Sr", "Sr", "Sr", "Sr", "Sr", "Sr", "Sr", "Sr", "Sr", "Sr"], "cell": [[5.601, 0.0, 0.0], [0.0, 5.601, 0.0], [0.06656, -0.000234, 48.708808]], "positions": [[1.255738, 1.502116, 48.395006], [1.213247, 1.50235, 7.479831], [1.237316, 1.50235, 15.273464], [4.140741, 1.196721, 8.102124], [4.16481, 1.196721, 15.895757], [1.550889, 4.404045, 48.400317], [1.508398, 4.404279, 7.485142], [1.532467, 4.404279, 15.278775], [4.435892, 4.09865, 8.107435], [4.459961, 4.09865, 15.901068], [0.427779, 0.075113, 1.862198], [0.451848, 0.075113, 9.655831], [0.475917, 0.075113, 17.449464], [2.384756, 2.875613, 2.034618], [2.408825, 2.875613, 9.828251], [2.432894, 2.875613, 17.621884], [1.328207, 1.603779, 4.205307], [1.352276, 1.603779, 11.99894], [1.376345, 1.603779, 19.792573], [4.001712, 1.29815, 3.583015], [4.025781, 1.29815, 11.376648], [4.04985, 1.29815, 19.170281], [1.623357, 4.30285, 4.210618], [1.647426, 4.30285, 12.004251], [1.671495, 4.30285, 19.797884], [4.296863, 3.997221, 3.588326], [4.320932, 3.997221, 11.381959], [4.345001, 3.997221, 19.175592], [5.197291, 5.525887, 5.931435], [5.22136, 5.525887, 13.725068], [3.240313, 2.725387, 5.759015], [3.264382, 2.725387, 13.552648], [3.288451, 2.725387, 21.346281], [-0.0, -0.0, 0.0], [0.024069, -0.0, 7.793633], [0.048138, -0.0, 15.587266], [2.824569, 2.8005, 7.793633], [2.848638, 2.8005, 15.587266], [0.012035, -0.0, 3.896816], [0.036104, -0.0, 11.690449], [0.060173, -0.0, 19.484082], [2.812535, 2.8005, 3.896816], [2.836604, 2.8005, 11.690449], [2.860673, 2.8005, 19.484082], [2.839315, 5.463471, 1.953857], [2.863384, 5.463471, 9.74749], [2.887453, 5.463471, 17.541123], [5.574219, 2.662971, 1.942959], [5.598288, 2.662971, 9.736592], [5.622357, 2.662971, 17.530225], [2.785754, 0.137529, 5.839776], [2.809823, 0.137529, 13.633409], [0.05085, 2.938029, 5.850674], [0.074919, 2.938029, 13.644307], [0.098988, 2.938029, 21.43794], [1.145424, 1.744903, 23.530165], [1.145538, 1.744831, 31.922878], [1.145652, 1.744759, 40.315591], [3.922346, 1.07916, 23.5299], [3.92246, 1.079088, 31.922613], [3.922574, 1.079016, 40.315326], [3.922688, 1.078944, 48.708039], [1.81109, 4.521805, 23.531438], [1.811204, 4.521733, 31.924151], [1.811318, 4.521661, 40.316864], [4.588013, 3.856062, 23.531173], [4.588127, 3.85599, 31.923886], [4.588241, 3.855918, 40.316599], [4.521795, 3.85608, 0.000504], [0.066086, 0.000939, 25.638062], [0.0662, 0.000867, 34.030775], [0.066314, 0.000795, 42.423488], [2.866907, 2.799489, 25.619633], [2.867021, 2.799417, 34.012346], [2.867135, 2.799345, 42.405059], [1.78757, 1.055526, 27.727529], [1.787684, 1.055454, 36.120242], [1.787798, 1.055382, 44.512955], [4.611647, 1.721269, 27.727794], [4.611761, 1.721197, 36.120507], [4.611875, 1.721125, 44.51322], [1.121903, 3.879624, 27.726256], [1.122017, 3.879552, 36.118969], [1.122131, 3.87948, 44.511682], [3.94598, 4.545366, 27.726521], [3.946094, 4.545294, 36.119234], [3.946208, 4.545222, 44.511947], [0.06635, 5.600025, 21.423276], [0.066464, 5.599953, 29.815989], [0.066578, 5.599881, 38.208702], [0.066692, 5.599809, 46.601415], [2.866643, 2.801403, 29.834418], [2.866757, 2.801331, 38.227131], [2.866871, 2.801259, 46.619844], [0.066218, -1.8e-05, 23.530669], [0.066332, -9e-05, 31.923382], [0.066446, -0.000162, 40.316095], [2.866718, 2.800482, 23.530669], [2.866832, 2.80041, 31.923382], [2.866946, 2.800338, 40.316095], [2.8005, 2.8005, 0.0], [0.066275, -5.4e-05, 27.727025], [0.066389, -0.000126, 36.119738], [0.066503, -0.000198, 44.512451], [2.866775, 2.800446, 27.727025], [2.866889, 2.800374, 36.119738], [2.867003, 2.800302, 44.512451], [2.866806, 0.000144, 25.628845], [2.86692, 7.2e-05, 34.021558], [2.867034, -0.0, 42.414271], [0.066187, 2.800284, 25.628849], [0.066301, 2.800212, 34.021562], [0.066415, 2.80014, 42.414275], [2.86663, 5.60082, 21.432492], [2.866744, 5.600748, 29.825205], [2.866858, 5.600676, 38.217918], [2.866972, 5.600604, 46.610631], [0.066363, 2.800608, 29.825202], [0.066477, 2.800536, 38.217915], [0.066591, 2.800464, 46.610628]]}, "structure_after_relaxing_A": {"symbols": ["O", "O", "O", "O", "O", "O", "O", "O", "O", "O", "O", "O", "O", "O", "O", "O", "O", "O", "O", "O", "O", "O", "O", "O", "O", "O", "O", "O", "O", "O", "O", "O", "O", "Al", "Al", "Al", "Sc", "Sc", "Sc", "Sc", "Sc", "Al", "Al", "Al", "La", "La", "La", "La", "La", "La", "La", "La", "La", "La", "La", "O", "O", "O", "O", "O", "O", "O", "O", "O", "O", "O", "O", "O", "O", "O", "O", "O", "O", "O", "O", "O", "O", "O", "O", "O", "O", "O", "O", "O", "O", "O", "O", "O", "O", "O", "O", "O", "O", "O", "Zr", "Zr", "Zr", "Sn", "Sn", "Sn", "Sn", "Sn", "Sn", "Sn", "Zr", "Zr", "Zr", "Sr", "Sr", "Sr", "Sr", "Sr", "Sr", "Sr", "Sr", "Sr", "Sr", "Sr", "Sr", "Sr"], "cell": [[5.601, 0.0, 0.0], [0.0, 5.601, 0.0], [0.06656, -0.000234, 48.708808]], "positions": [[1.575841, 1.188397, 48.514957], [1.213247, 1.50235, 7.479831], [1.22616, 1.514528, 15.266964], [4.140741, 1.196721, 8.102124], [4.154036, 1.192003, 15.895253], [1.292521, 4.065562, 48.495647], [1.508398, 4.404279, 7.485142], [1.536469, 4.415668, 15.285289], [4.435892, 4.09865, 8.107435], [4.461369, 4.10219, 15.905438], [0.34071, -0.036488, 1.825006], [0.451848, 0.075113, 9.655831], [0.465803, 0.086415, 17.440194], [2.4538, 2.839056, 1.975605], [2.408825, 2.875613, 9.828251], [2.446348, 2.84179, 17.607472], [1.295622, 1.649504, 4.12782], [1.352276, 1.603779, 11.99894], [1.380556, 1.58435, 19.760817], [3.956555, 1.268364, 3.581663], [4.025781, 1.29815, 11.376648], [4.095198, 1.371942, 19.226278], [1.661381, 4.336165, 4.133203], [1.647426, 4.30285, 12.004251], [1.575489, 4.21883, 19.725557], [4.334042, 3.960382, 3.59161], [4.320932, 3.997221, 11.381959], [4.281432, 4.039825, 19.20214], [5.207036, 5.523561, 5.912445], [5.22136, 5.525887, 13.725068], [3.222562, 2.726304, 5.745869], [3.264382, 2.725387, 13.552648], [3.229589, 2.787499, 21.436333], [0.03811, -0.043324, -0.095721], [0.024069, 0.0, 7.793633], [0.044038, 0.008426, 15.585234], [2.824569, 2.8005, 7.793633], [2.848979, 2.806153, 15.588993], [-0.006953, 0.021752, 3.855355], [0.036104, 0.0, 11.690449], [0.071272, 0.003236, 19.463884], [2.833711, 2.810663, 3.880197], [2.836604, 2.8005, 11.690449], [2.823459, 2.802312, 19.483106], [2.787809, 5.558044, 1.894247], [2.863384, 5.463471, 9.74749], [2.886069, 5.491244, 17.560386], [5.601615, 2.798641, 1.886256], [5.598288, 2.662971, 9.736592], [5.628225, 2.689087, 17.537617], [2.784318, 0.14296, 5.820292], [2.809823, 0.137529, 13.633409], [0.052987, 2.952877, 5.832658], [0.074919, 2.938029, 13.644307], [0.054458, 2.919883, 21.328301], [1.153261, 1.744416, 23.254502], [1.145538, 1.744831, 31.922878], [1.135948, 1.747262, 40.2981], [3.923671, 1.088455, 23.699074], [3.92246, 1.079088, 31.922613], [3.928219, 1.081085, 40.365545], [4.427244, 1.438485, 48.940082], [1.783781, 4.494619, 23.381901], [1.811204, 4.521733, 31.924151], [1.818026, 4.522619, 40.296793], [4.601524, 3.843943, 23.713284], [4.588127, 3.85599, 31.923886], [4.577796, 3.858345, 40.366863], [4.142817, 4.319358, 0.221688], [0.237987, 0.041517, 25.649544], [0.0662, 0.000867, 34.030775], [0.185473, -0.037061, 42.464399], [2.686369, 2.788233, 25.604799], [2.867021, 2.799417, 34.012346], [2.757571, 2.77314, 42.429806], [1.802541, 1.035369, 27.807008], [1.787684, 1.055454, 36.120242], [1.764035, 1.055868, 44.691312], [4.599984, 1.694657, 27.677905], [4.611761, 1.721197, 36.120507], [4.610244, 1.686522, 44.428507], [1.122467, 3.864486, 27.783645], [1.122017, 3.879552, 36.118969], [1.147675, 3.873402, 44.687722], [3.973697, 4.509088, 27.642621], [3.946094, 4.545294, 36.119234], [3.950373, 4.51735, 44.432071], [-0.2368, 5.472567, 21.513847], [0.015141, 5.597836, 29.814809], [0.066578, 5.599881, 38.208702], [-0.164888, 5.616821, 46.713847], [2.91102, 2.817196, 29.830549], [2.866757, 2.801331, 38.227131], [3.118511, 2.80182, 46.62956], [0.042038, 0.003345, 23.547452], [0.066332, -9e-05, 31.923382], [0.075868, -0.003311, 40.347334], [2.882856, 2.804394, 23.503061], [2.866832, 2.80041, 31.923382], [2.859432, 2.796103, 40.32803], [2.797433, 2.76159, -0.071891], [0.08021, -0.011757, 27.731175], [0.066389, -0.000126, 36.119738], [0.055551, -0.030404, 44.605204], [2.856865, 2.781498, 27.72188], [2.866889, 2.800374, 36.119738], [2.887143, 2.771587, 44.526826], [2.845065, -0.040337, 25.642396], [2.86692, 7.2e-05, 34.021558], [2.84962, 0.003878, 42.444204], [0.089324, 2.770844, 25.652191], [0.066301, 2.800212, 34.021562], [0.08579, 2.814358, 42.445478], [2.844914, 5.706039, 21.37204], [2.891392, 5.570839, 29.831007], [2.866858, 5.600676, 38.217918], [2.862167, 5.492506, 46.676375], [0.052806, 2.779831, 29.830128], [0.066477, 2.800536, 38.217915], [0.091022, 2.668999, 46.675272]]}}, "run_times": ["r²SCAN relaxation of a strained layer in the DFT code, 4 runs (20 atoms): 28 to 124 s each on 16 vCPUs (AMD EPYC, Intel Xeon).", "r²SCAN bands and permittivity of a strained layer in the DFT code, 2 runs (20 atoms): 97 to 108 s each on 16 vCPUs (AMD EPYC, Intel Xeon).", "r²SCAN, HSE06, dielectric-dependent hybrid and spin–orbit levels of a strained layer in the DFT code, 2 runs (20 atoms): 243 to 277 s each on 16 vCPUs (AMD EPYC, Intel Xeon).", "r²SCAN relaxation of the superlattice (120 atoms): 210 s on 16 vCPUs (AMD EPYC)."]}